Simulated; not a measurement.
{"formula": "C5H5BrN2", "space_group": "P2_1/c", "property": "orbital make-up of the electronic states", "method": {"name": "r²SCAN+rVV10, with Löwdin's projections of the states", "program": "our DFT code", "known_error": "In our tests on 61 crystals, our DFT code and VASP agreed within 0.05 eV on a centre and 1 point on a share nine times in ten, but another choice of orbitals often changes a share by 10 to 60% of itself, and typically moves a centre by 0.1 eV, or by 0.3 for an early metal's d and 0.7 for a metal's p."}, "notes": ["Our DFT code projects the states on free atoms' orbitals, made orthogonal by Löwdin's method, and our own script averages over energy, so counts and shares are approximate.", "A shell's centre is the mean energy of the middle 80% of its filled states, over all its element's atoms, and its marks are the means around their 10% and 90% points. Its count includes its share of the bonds, so a formally empty shell has one too.", "Energies are from the valence-band top, and states are counted down to −12 eV. A shell may have gaps between its marks, so its centre is a mean and needn't be a level. Weight in a distant band can pull a mark far out, and the centre too.", "The shares of the highest filled and the lowest empty state are means over any states that are degenerate with them. Those within 0.3 eV can differ, since a flatter band nearby can outweigh that state.", "The rest of the states lies in shells that aren't named, such as most elements' outer s, or in no orbital, as between the atoms.", "These states are calculated without spin–orbit coupling, which would split Br 4p.", "The remaining notes are on the crystal's structure and ground state.", "In a crystal of molecules, the gap in r²SCAN+rVV10 was typically 35 to 45% narrower than by G₀W₀ in our tests."], "caution": "Some of these results are doubtful; see the notes after them.", "values": {"filled_shells": {"C 2p": {"electrons_per_atom": 2.7, "centre_eV": -5.39, "lower_mark_eV": -10.1, "upper_mark_eV": -1.2}, "H 1s": {"electrons_per_atom": 0.6, "centre_eV": -6.7, "lower_mark_eV": -10.3, "upper_mark_eV": -3.9}, "N 2p": {"electrons_per_atom": 3.9, "centre_eV": -4.66, "lower_mark_eV": -9.6, "upper_mark_eV": -0.6}, "Br 4p": {"electrons_per_atom": 5.0, "centre_eV": -2.96, "lower_mark_eV": -6.1, "upper_mark_eV": -1.4}}, "shares_within_0.3_eV_of_the_valence_band_top_percent": {"C 2p": 49, "N 2p": 41, "Br 4p": 8, "the rest": 2}, "shares_within_0.3_eV_of_the_conduction_band_bottom_percent": {"C 2p": 68, "N 2p": 21, "Br 4p": 2, "H 1s": 1, "the rest": 8}, "shares_of_the_highest_filled_state_percent": {"C 2p": 50, "N 2p": 40, "Br 4p": 8, "the rest": 2}, "shares_of_the_lowest_empty_state_percent": {"C 2p": 64, "N 2p": 23, "Br 4p": 2, "H 1s": 1, "the rest": 10}}, "structure": {"cell": {"a": 12.07, "b": 3.884, "c": 12.743, "beta": 109.43}, "sites": [["C", "4e", 0.1392, 0.1868, 0.3363], ["C", "4e", 0.1813, 0.5746, 0.0086], ["C", "4e", 0.2514, 0.1366, 0.3328], ["C", "4e", 0.297, 0.6371, 0.0095], ["C", "4e", 0.3317, 0.5357, 0.9219], ["H", "4e", 0.0566, 0.6405, 0.0842], ["H", "4e", 0.0733, 0.1828, 0.7682], ["H", "4e", 0.1943, 0.6856, 0.6544], ["H", "4e", 0.2766, 0.235, 0.2645], ["H", "4e", 0.4201, 0.5873, 0.9226], ["N", "4e", 0.1042, 0.0832, 0.4201], ["N", "4e", 0.1444, 0.6578, 0.0942], ["Br", "4e", 0.4071, 0.6493, 0.6359]], "relaxed_in": "r²SCAN+rVV10", "starting_structure": "a measured one from the Crystallography Open Database"}, "ground_state": {"method": "r²SCAN+rVV10", "program": "our DFT code", "energy_above_hull_meV_per_atom": 279, "magnetic_order": "none"}, "notes_on_the_results": {"notes": ["What a shell has below the lowest energy that is counted, as in the 2s bands of N, O and F, is left out, so its count can be short. That limit may run through a band here, so the marks and centres of C 2p and H 1s may depend on it.", "The remaining notes are on the crystal's structure and ground state.", "Learned potentials relaxed some other structures of this formula and put them higher, and DFT didn't calculate them, so one may still be lower."]}, "run_times": {"this_property": ["Our DFT code, r²SCAN+rVV10 single point with density of states (52 atoms, 63 k-points, 350-point k-mesh for the density of states): 51 s on 16 vCPUs (AMD EPYC)."]}}